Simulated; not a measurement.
{"material": "amorphous In₈₉Si₁₁ oxide", "nominal_atomic_percent": {"In": 34.83, "O": 60.86, "Si": 4.31}, "how_its_cells_were_made": "The learned potential PET-MAD-S 1.6 cooled 6 melts of about 98 atoms (starting temperature 3100 to 3700 K) at 68 to 240 K/ps, with its pressure corrected to DFT's, to 45% of their starting temperature, and then to 300 K in a few ps. VASP, in r²SCAN+rVV10 without spin, then relaxed each glass's atoms and volume at 0 K. Springs kept the hot anions from pairing. So fast a quench leaves more disorder than a real glass has, and the composition may really crystallise or unmix.", "cell": "Number 6 of 6. One cell's values scatter about the glass's.", "atoms_in_the_cell": {"In": 34, "O": 59, "Si": 4}, "structure": {"method": "A learned potential's quench, last relaxed in r²SCAN+rVV10 by our DFT code.", "cubic_cell_side_angstrom": 10.773, "positions_angstrom": {"In": [[0.07, 10.77, 5.64], [2.27, 0.41, 0.32], [9.41, 5.64, 1.31], [7.29, 10.35, 4.18], [10.75, 7.57, 7.29], [7.58, 1.4, 6.85], [0.13, 3.02, 0.16], [5.45, 3.99, 7.3], [6.75, 7.83, 1.9], [9.68, 0.15, 8.87], [5.67, 10.71, 10.13], [0.36, 8.63, 0.25], [1.46, 3.05, 3.07], [4.16, 7.93, 10.12], [5.14, 9.4, 7.11], [7.42, 2.53, 10.02], [1.71, 7.09, 3.61], [7.96, 8.08, 9.57], [4.35, 9.65, 3.13], [1.27, 5.68, 9.62], [5.03, 7.06, 4.7], [9.69, 8.12, 3.44], [10.35, 4.92, 5.43], [8.92, 4.89, 8.33], [1.43, 2.88, 7.27], [3.6, 3.24, 10.4], [7.9, 8.22, 6.34], [3.93, 1.3, 5.58], [3.38, 4.36, 4.94], [5.22, 2.1, 2.2], [8.83, 0.35, 1.2], [3.97, 5.8, 1.74], [7.07, 4.94, 3.87], [2.27, 10.22, 8.11]], "O": [[5.5, 6.36, 0.17], [1.24, 3.72, 5.07], [3.57, 7.69, 3.05], [8.24, 7.23, 0.61], [0.01, 7.35, 9.44], [0.17, 7.3, 1.89], [5.51, 4.94, 5.3], [6.81, 1.15, 0.78], [5.99, 8.8, 9.19], [1.92, 0.99, 6.53], [5.99, 7.54, 6.47], [9.17, 9.29, 5.06], [5.17, 9.11, 1.0], [3.44, 8.12, 7.94], [4.5, 3.83, 1.35], [6.17, 8.59, 3.8], [2.53, 5.15, 3.15], [5.53, 3.93, 9.56], [7.56, 3.37, 7.94], [2.35, 9.21, 10.33], [9.4, 1.78, 10.33], [0.03, 4.21, 1.91], [8.29, 1.33, 4.73], [5.56, 0.52, 3.42], [1.84, 3.61, 9.39], [4.24, 5.64, 7.99], [9.31, 1.97, 2.39], [0.73, 1.02, 3.85], [1.84, 2.33, 1.1], [7.33, 0.71, 8.89], [7.52, 4.42, 0.34], [5.72, 6.14, 2.86], [5.72, 2.13, 6.32], [8.43, 6.41, 3.15], [3.43, 3.29, 6.75], [8.88, 3.87, 4.41], [2.68, 10.64, 2.38], [9.0, 8.83, 7.97], [7.25, 6.02, 9.02], [0.84, 9.34, 6.94], [0.14, 6.84, 4.89], [8.29, 9.51, 2.45], [9.09, 6.32, 6.73], [2.82, 6.36, 0.05], [1.01, 0.64, 9.35], [10.52, 4.03, 7.33], [3.2, 6.55, 5.64], [0.89, 9.22, 3.82], [3.98, 9.98, 5.36], [4.25, 0.03, 8.4], [1.64, 6.19, 7.6], [6.95, 3.03, 3.07], [10.12, 4.84, 10.12], [6.91, 10.19, 6.28], [3.55, 2.52, 3.82], [0.32, 10.46, 1.5], [4.2, 1.29, 0.16], [9.28, 9.66, 10.48], [9.69, 1.05, 7.04]], "Si": [[1.16, 10.53, 2.92], [8.42, 2.49, 3.6], [3.2, 6.61, 7.29], [6.41, 5.24, 10.21]]}}, "density": {"method": "The volume that VASP's r²SCAN+rVV10 gave after the learned potential's quench.", "known_error": "It was 4% from the measured density (root mean square) in 45 oxide glasses and dense films.", "g_per_cm3": 6.59}, "thermal_conductivity": {"method": "Calculated by the harmonic theory of Allen and Feldman, in r²SCAN+rVV10 without spin, by our plane-wave PAW DFT code. That relaxed the cell's atoms again at its volume, to 0.003 eV/Å, and found its force constants by perturbation theory, at 500 eV and Γ. They were interpolated to 4×4×4 wavevectors, with the long-ranged forces of the Born charges. A mode's diffusivity sums its couplings to the others by the heat flux, and we gave that sum's delta function a Gaussian's standard deviation of 1.1 meV, which is four spacings of the lower half of the modes. The modes have Bose–Einstein statistics, and the structure is frozen at every temperature. Anharmonicity, the long free paths of sound waves, any electrons' heat and a film's interfaces are left out.", "known_error": "It usually reads low, and it failed its check on films. For about 55 bulk oxide glasses at room temperature, it gave a median 0.8 of the measured value, and 0.65 to 1.1 for eight in ten. About a quarter of those were measured as diffusivities, which we multiplied by our own heat capacities. For 19 oxide and nitride films the median was 0.8 too, but that range was 0.5 to 1.6, and it predicted the changes between one laboratory's films no better than assuming none. In–Zn and In–Ga–Zn oxides read 0.45 to 0.75, and no oxide of Hf or Zr could be checked. Other temperatures are nearly unchecked, and the cold values can be much lower still, as Si₃N₄'s was at 100 K.", "cautions": ["Some of these results are doubtful; see the notes after them."], "at_300_k_w_per_m_k": 0.747, "along_x_y_and_z_at_300_k_w_per_m_k": [0.742, 0.776, 0.723], "by_temperature_w_per_m_k": {"100 K": 0.431, "150 K": 0.561, "200 K": 0.649, "250 K": 0.707, "300 K": 0.747, "400 K": 0.795, "500 K": 0.82, "600 K": 0.835}, "notes_on_the_results": {"cautions": ["In this cell, the Bragg reflections are near or over our limit for a glass, so there may be some crystalline order."]}}, "dielectric_response": {"method": "Perturbation theory in r²SCAN+rVV10 by our DFT code, on a shifted 2×2×2 mesh, with the ions' part from the harmonic modes at Γ. One soft mode can dominate that part in a cell.", "known_error": "These weren't themselves checked against measurements. In 356 oxide cells both constants were a median 2% above those of a method in VASP, whose static constant erred by about 25% against measured oxides. That one was 1.6 to 1.8 times too high for five of nine films with much La or Zr, and only 0.4 to 0.6 of the four highest measured constants, those of Nb₂O₅, SrTa₂O₆, LaLuO₃ and a bismuth borate.", "electronic_dielectric_constant": 4.32, "static_dielectric_constant": 15.7, "mean_born_charges_e": {"In": 3.28, "O": -2.11, "Si": 3.23}}, "notes_on_the_results": {"remarks": ["1 of the 6 melts showed Bragg peaks at first, and ended amorphous only when cooled again, faster."]}, "run_times": ["r²SCAN+rVV10 relaxation, perturbation theory with a field and Allen–Feldman sums in our DFT code (97 atoms): 571 s on 16 vCPUs (AMD EPYC)."]}